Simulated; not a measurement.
{"molecule": "ZnF", "what": "The cross section and rate for the ionisation of zinc monofluoride by electrons, with its polarisability, in the gas", "formula": "FZn", "about": "Each species is calculated as one molecule in vacuum, in its lowest form found. Molecules are chosen to fill series, and some have never been made.", "series": ["The ions of MF, in the gas", "The ions of ZnX, in the gas"], "method": {"structure": "The lowest form found of the neutral, a doublet, from starts that the learned potential OrbMol-v2 proposed. It was relaxed in ωB97X-D3(BJ), in PySCF.", "cross_section": "The binary-encounter-Bethe (BEB) model of Kim and Rudd (Phys. Rev. A 50, 3954), a formula with no fitted constant, on the binding and kinetic energies of Hartree–Fock orbitals from PySCF 2.15.1. Those are in def2-TZVP. The level with the largest share (98%) of the orbital that ωB97X-D3(BJ)'s ion lacks is moved to ωB97M-V's vertical ionisation energy, as is any that lies above that, and the others keep Hartree–Fock's energies, which are often too deep. The rates depend strongly on those levels, so they're rougher than the peak. It's the total over all the ions that a collision gives, but leaves out excitation followed by autoionisation. Orbitals of like energies are listed together. Atoms beyond Ne have that basis uncontracted, and SBKJC core potentials, after Huo and Kim (Chem. Phys. Lett. 319, 576). Ionisation from those cores is left out.", "on_G₀W₀'s_levels": "The same sum, on ωB97X-D3(BJ)'s orbitals in that basis, with their binding energies from PySCF's G₀W₀ (density-fitted, by analytic continuation), and with no level moved. Each estimates a band of the photoelectron spectrum, without spin–orbit coupling, though beyond about 20 eV a real band often breaks up into satellites. Levels that DFT puts deeper than 40 eV only keep DFT's energies, and are marked so. A level's make-up is Löwdin's, in the free atoms' orbitals. Each spin has levels of its own, which only roughly stand for the ion's multiplets.", "dipole_and_polarisability": "ωB97M-V without its VV10 term, in PySCF, with all electrons in x2c-TZVPPall and diffuse functions. The polarisability is the electronic part alone, from the dipole in small static fields."}, "checks_against_measurements": ["On 13 measured peak cross sections of main-group molecules (etchants, CO2 and halides of Si, Ga, Ge and Sn), BEB on Hartree–Fock's levels is off by a mean of 1.54 Å² (20.6%), and it misses the limits that were set beforehand (20% in values, 50% in their differences, and 85% of those with the right sign). Its mean signed error is -9.8%, and its largest is 3.71 Å². Its differences between related molecules are 38% off, and 10 of the 11 that are clearly not zero have the right sign. On those 13, BEB on G₀W₀'s levels is off by 22.7%, and misses the limits too. On 7 more (alcohols, oxides of nitrogen and C2H2), which are too few to judge, the two are off by 12.5% and 20.6%, or 16.1% and 19.5% with a rough value for SiMe4.", "The rates, and the cross sections away from the peak, aren't checked.", "On 240 measured photoelectron bands up to 20 eV, of 50 small closed-shell molecules with no metal (matched in order), G₀W₀ is off by a mean of 0.24 eV (1.6%) and at most 1.0 eV, which passes the limit of 3% that was set beforehand. On 58 measured first bands of closed shells, many with heavy atoms, G₀W₀ is off by a mean of 0.15 eV (1.3%) and at most 0.5 eV, which passes the limit of 3% that was set beforehand. Radicals' aren't checked.", "On 16 measured polarisabilities (of hydrides, halides, three metallocenes and OsO4), ωB97M-V is off by a mean of 0.31 Å³ (3.6%), which passes the limit of 6% that was set beforehand, as do its trends. It had no case like this one, so this counts as unchecked."], "vertical_ionisation_energy_eV": {"ωB97M-V": 9.48, "PBE0-D3(BJ)": 9.6, "r²SCAN-D4": 9.76, "B2GP-PLYP-D3(BJ)": 9.52, "CCSD(T)": 9.45}, "Hartree–Fock_orbitals_[binding_eV,kinetic_eV,electrons]": [[9.2, 18.9, 1, "moved to the ionisation energy"], [14.8, 87.0, 5], [15.8, 92.9, 1], [22.4, 297.5, 10], [39.6, 105.4, 2], [107.0, 151.0, 6], [159.2, 79.1, 2], [712.6, 1013.5, 2]], "BEB_cross_section_Å²": {"10 eV": 0.0519, "12 eV": 0.256, "15 eV": 0.533, "20 eV": 1.23, "30 eV": 2.3, "50 eV": 3.36, "70 eV": 3.76, "100 eV": 3.91, "200 eV": 3.6, "500 eV": 2.52, "1000 eV": 1.68}, "its_peak": {"eV": 103, "Å²": 3.91}, "BEB_rate_coefficient_for_Maxwellian_electrons_m³_per_s": {"kT = 2 eV": {"value": 1.1e-16, "with_the_methods'_highest_and_lowest_ionisation_energies": [9.6e-17, 1.2e-16]}, "kT = 3 eV": {"value": 8.1e-16, "with_the_methods'_highest_and_lowest_ionisation_energies": [7.2e-16, 8.2e-16]}, "kT = 5 eV": {"value": 4.8e-15, "with_the_methods'_highest_and_lowest_ionisation_energies": [4.4e-15, 4.8e-15]}, "kT = 10 eV": {"value": 2.4e-14, "with_the_methods'_highest_and_lowest_ionisation_energies": [2.3e-14, 2.4e-14]}}, "on_G₀W₀'s_levels": {"G₀W₀_levels_[binding_eV,kinetic_eV,electrons,make-up]": [[9.3, 28.6, 1, "74% Zn 4s"], [13.0, 92.9, 4, "96% F 2p"], [13.4, 96.4, 1, "76% F 2p"], [14.1, 104.3, 1, "72% F 2p"], [18.3, 294.3, 10, "96% Zn 3d"], [34.0, 106.6, 2, "95% F 2s"], [91.1, 150.4, 6, "100% Zn 3p", "DFT's"], [138.3, 78.7, 2, "100% Zn 3s", "DFT's"], [671.5, 1012.9, 2, "100% F 1s", "DFT's"]], "BEB_cross_section_Å²": {"10 eV": 0.0538, "12 eV": 0.224, "15 eV": 0.624, "20 eV": 1.43, "30 eV": 2.7, "50 eV": 3.92, "70 eV": 4.39, "100 eV": 4.58, "200 eV": 4.26, "500 eV": 3.0, "1000 eV": 2.0}, "its_peak": {"eV": 109, "Å²": 4.59}, "BEB_rate_coefficient_for_Maxwellian_electrons_m³_per_s": {"kT = 2 eV": 1.2e-16, "kT = 3 eV": 8.7e-16, "kT = 5 eV": 5.4e-15, "kT = 10 eV": 2.8e-14}, "agreement": "Its first level, at 9.35 eV, is 1% below ωB97M-V's vertical ionisation energy. Its peak is 17% above that on Hartree–Fock's levels, and its rate at kT = 3 eV is 8% above theirs."}, "in_ωB97M-V": {"dipole_moment_D": 3.06, "mean_polarisability_Å³": 4.81}, "atoms_in_ωB97X-D3(BJ)_Å": "Zn 0.000 0.000 0.000; F -0.025 0.594 1.691", "run_times": ["ωB97X-D3(BJ) relaxations of a neutral species, with its vibrations, and its single points in four functionals and with spin–orbit coupling, and its ions at that structure, its Hartree–Fock orbitals and its dipole in small fields, in PySCF (2 atoms): 89 s on 4 vCPUs (AMD EPYC).", "ωB97X-D3(BJ) single points of a neutral and its cation, with the neutral's Hartree–Fock orbitals and G0W0 levels, in PySCF (2 atoms): 12 s on 4 vCPUs (AMD EPYC)."]}